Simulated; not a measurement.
{"formula": "Ca8In2SiN4", "space_group": "Ibam", "property": "relaxed structure and formation energy", "method": {"name": "r²SCAN", "program": "dft", "known_error": "On compounds other than oxides and halides in our tests, it missed measured formation enthalpies by 0.06 eV per atom and volumes by 1.6% on average. Its competing phases and elements may have used any of our builds. Put on one zero, their energies agreed within 0.13 meV per atom in nine of ten, but about one magnetic run in fifty ended in another state."}, "notes": ["A learned potential took the relaxation's first steps, and DFT finished it. No distortion of lower symmetry was looked for, except any that an order of spins or orbitals brings, so the crystal may be unstable against one.", "The hull is built from a list of measured and predicted phases of these elements, in the same method. Most of those were relaxed by a learned potential and then loosely by DFT, which in a few left the potential's cell as it was.", "A label such as Ca1 counts that element's sites, in the structure's order.", "Our list of phases has no other structure of this formula, so none was compared."], "caution": "Some of these results are doubtful; see the notes after them.", "values": {"formation_energy_eV_per_atom": -1.007, "energy_above_hull_meV_per_atom": 0, "cohesive_energy_eV_per_atom": 4.03, "band_gap_eV": 0.28, "gap_is_direct": false, "least_direct_gap_eV": 0.35, "density_g_per_cm3": 3.11, "volume_Å3_per_atom": 22.58, "magnetic_order": "none", "dimensions_of_bonding": 3, "is_polar": false, "nearest_neighbours_Å": {"Si–N": 1.75, "Ca–N": 2.32, "In–In": 3.1}, "neighbours": {"Ca1": "2 N at 2.44 Å (73° apart), 1 Si at 2.95 Å, 4 In (2 at 3.40 and 2 at 3.89 Å) and 5 Ca (2 at 3.46, 2 at 3.58 and 1 at 3.77 Å)", "Ca2": "2 N at 2.43 Å (73° apart), 1 Si at 2.93 Å and 2 In at 3.43 Å", "Ca3": "4 N (2 at 2.57 and 2 at 2.61 Å), 3 Ca (1 at 2.85, 1 at 3.32 and 1 at 3.35 Å), 2 Si at 3.07 Å and 1 In at 3.35 Å", "Ca4": "2 N at 2.32 Å (91° apart) and 2 In at 3.23 and 3.29 Å", "In": "1 In at 3.10 Å and 9 Ca (7 at 3.23 to 3.43 and 2 at 3.89 Å)", "Si": "4 N at 1.75 Å [SiN₄ tetrahedron, angles 105 to 112°]", "N": "1 Si at 1.75 Å and 5 Ca at 2.32 to 2.61 Å [NSiCa₅ octahedron, uneven bonds, angles 67 to 117°]"}, "lowest_mixture_of_other_formulas": [{"formula": "Ca4In2N", "space_group": "I4_1/amd", "share_of_atoms": 0.467, "formation_energy_eV_per_atom": -0.797, "structure_is_from": "the Materials Project"}, {"formula": "Ca5Si2N6", "space_group": "C2/c", "share_of_atoms": 0.315, "formation_energy_eV_per_atom": -1.348, "structure_is_from": "the Materials Project"}, {"formula": "Ca2N", "space_group": "R-3m", "share_of_atoms": 0.164, "formation_energy_eV_per_atom": -0.897, "structure_is_from": "the Materials Project"}, {"formula": "Ca2Si", "space_group": "Pnma", "share_of_atoms": 0.054, "formation_energy_eV_per_atom": -0.544, "structure_is_from": "the Materials Project"}], "energy_above_that_mixture_meV_per_atom": -34}, "structure": {"cell": {"a": 9.662, "b": 12.889, "c": 10.876}, "sites": [["Ca", "8f", 0.3051, 0, 0.25], ["Ca", "8g", 0, 0.2275, 0.25], ["Ca", "8j", 0.1073, 0.0759, 0], ["Ca", "8j", 0.2167, 0.8316, 0], ["In", "8j", 0.0493, 0.6143, 0], ["Si", "4a", 0, 0, 0.25], ["N", "16k", 0.1017, 0.0765, 0.3482]], "relaxed_in": "r²SCAN", "before_relaxation": {"source": "a calculated one from the Open Quantum Materials Database", "space_group": "Ibam", "cell": {"a": 9.656, "b": 12.859, "c": 10.882}, "sites": [["Ca", "8f", 0.3058, 0, 0.25], ["Ca", "8g", 0, 0.2288, 0.25], ["Ca", "8j", 0.1083, 0.0773, 0], ["Ca", "8j", 0.2174, 0.8307, 0], ["In", "8j", 0.0484, 0.6141, 0], ["Si", "4a", 0, 0, 0.25], ["N", "16k", 0.1024, 0.0772, 0.3486]]}}, "notes_on_the_results": {"notes": ["With a gap as narrow as this crystal's, r²SCAN can put the wrong valley lowest, as it does in Ge.", "Through their 2 N, Ca1 and Ca2 each share an edge with 1 Si, and corners with 8 Ca (Ca–N–Ca 87 to 155°). Through its 4 N, Ca3 shares a face with 1 Ca, edges with 2 Ca and 2 Si, and corners with 8 Ca (Ca–N–Ca 87 to 155°). Through its 2 N, Ca4 shares edges with 2 Ca, and corners with 4 Ca (Ca–N–Ca 96 to 98°) and 2 Si. Through its 4 N, Si shares edges with 8 Ca, and corners with 4 Ca. That count leaves out In.", "The formation energy is relative to fcc Ca, tetragonal In, diamond Si and N₂ molecules.", "The relaxed crystal is itself among the listed phases, one from OQMD.", "No moments survive from a start with parallel spins.", "The band gap is indirect, from the zone-boundary point k = (0, 1, 0) to a point near k = (0, 0.58, 0). At their nearest, the two edges' k-points lie 0.20 Å⁻¹ apart. The least direct gap lies at the zone-boundary point k = (0, 1, 0). Here k is in the reciprocal axes of the conventional cell.", "In r²SCAN, a gap as narrow as this crystal's is often half the real one, or less."]}, "run_times": {"relaxation_and_ground_state": ["The learned potential PET-MAD, first guess at the structure, which DFT may not use (30 atoms): 14 s on 4 vCPUs (AMD EPYC).", "r²SCAN single point, 2 runs (30 atoms): 14 s (3×3×3 k-mesh, light settings) and 21 s (16 k-points, spin-polarised) on 4 vCPUs (AMD EPYC).", "r²SCAN single point, 2 runs (30 atoms): 21 s (3×3×3 k-mesh, spin-polarised, light settings) and 34 s (72 k-points) on 16 vCPUs (Intel Xeon).", "r²SCAN relaxation (30 atoms, 3×3×3 k-mesh, 5 steps): 16 s on 16 vCPUs (Intel Xeon).", "r²SCAN single point with band energies, 2 runs (30 atoms, 45 k-points): 27 s (bands at 22 k-points) and 67 s (bands at 53 k-points) on 16 vCPUs (Intel Xeon).", "Together these used 47 vCPU-minutes."]}}